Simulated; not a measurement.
{"step": "AlI3* → AlI2* + I*", "face": "Mo(110)", "about": "Part of a network of reactions for the thermal atomic layer deposition of Mo on itself. The slab was cut from the crystal at rev-vdW-DF2's lattice (a = 3.149 Å), and is 6.7 Å thick, with its lowest 50% of atoms held. In rev-vdW-DF2's tests of this slab with Cl, CO and an adatom, a finer k-mesh than the energies' moved an energy of adsorption by up to 0.03 eV (1.5%), a wider cell (where the site was the same) by 0.02 eV (0.8%), and more held layers by 0.02 eV (0.9%), where the percentages are of those energies' mean size. ", "method": "Plane-wave PAW DFT in our DFT code. rev-vdW-DF2 made the structures and vibrations, from starts that learned potentials proposed, and r²SCAN+rVV10, optB88-vdW and RPBE are single points on those structures. optB88-vdW is close kin to rev-vdW-DF2, so their agreement shows little, and RPBE has no dispersion, so it binds large fragments too weakly. A star marks what is adsorbed. Each fragment is alone in its cell on a clean face, where a film that grows is crowded and rough. Energies are electronic, with no zero-point energy unless they say so. The slab is Mo64, with its lowest 32 atoms held, in a cell of 1.12 nm² by 27.5 Å, with a dipole correction. Its k-mesh is 2×2 shifted for structures and 3×3 for energies, which are extrapolated from a Gaussian smearing of 0.2 eV. Each energy had a search for lower electronic states. rev-vdW-DF2's also tested for a magnet, and the other methods have spin only where it found one. Wavenumbers are with the slab held still, so by the reduced mass the stretch of a bond to one of its atoms is too low, by up to about half where that atom is much the lighter. Reactants and products are each at their lowest found, and apart, from runs that aren't among those timed here. For a metal complex that any cycle doses, a whole silane, H2, O2, O3 and N2O, that is only among the forms in which it lands from the gas. Free molecules and solids were relaxed in rev-vdW-DF2 too, in cells and meshes of their own, and each method has one cutoff for them and the slab. Atoms count as bonded within 1.22 times the sum of their covalent radii plus 0.1 Å, and hollows of different stacking aren't told apart.", "search": "The learned potential PET-MAD began 36 scans and 80 guesses with the bonds half made, and refined the lowest, which it also tried at 24 other places. Another learned potential climbed from 32 copies of the lowest tops. DFT tried 2 of the lowest paths, and a lower one may exist. Moves between sites and conformers are taken to be faster than the step. One calculator jumped between all these structures, which is the likely cause of any warning on its trajectory's energy.", "known_errors": ["Against 15 barriers of small molecules on Ru, Rh, Ir and NiAl, derived from measurements (three are those of functionals that match molecular beams, one of them RPBE), the mean absolute error was 0.41 eV (46% of the mean size) in rev-vdW-DF2, 0.50 (55%) in r²SCAN+rVV10, 0.35 (39%) in optB88-vdW and 0.16 (18%) in RPBE. On average rev-vdW-DF2 put the 7 from the gas 0.56 eV (77%) too low, the 5 splittings on the surface 0.29 eV (31%) too low and the 3 recombinations 0.28 eV (22%) too high. In rev-vdW-DF2, 29 differences between them of over 0.2 eV (0.87 on average) were 58% off, and 86% had the right sign. So rev-vdW-DF2 missed our pass mark (0.2 eV and 25%, with differences under 50% off and 85% right in sign). RPBE met it. Trends between faces are barely tested. No measured case had a halogen, a precursor or a large ligand, or was on Mo or a silicide.", "In all 26 whole reactions that were checked against tabulated enthalpies (of metal halides, carbonyls and RuO₄), all four methods put the way from the gaseous precursor to the film too far uphill, by a mean 1.6 to 1.9 eV a molecule (47% to 57% of the mean size). Their spread doesn't show this error, and how it's shared among the steps is unknown.", "A random 162 steps were searched again on PET-MAD alone, about three times as hard and from another seed. In rev-vdW-DF2 its top was over 0.1 eV lower (about 14% of a typical barrier) in 24, and that much higher in 11. Only 10 of the lower ones were converged saddles that lead to the products, and those were at most 0.5 eV lower.", "As a test of the program alone, VASP made r²SCAN+rVV10 single points on the same structures for 1099 steps of smaller fragments without spin. Its barriers differed from our DFT code's by a mean 0.004 eV (0.6% of their mean size), and by at most 0.03."], "outcome": "On the lowest proposed path DFT found no saddle, and its start relaxed straight to the products. The top is no stationary point: DFT relaxed it with its reacting coordinates held where PET-MAD's path was highest, and with springs on any other bond within the adsorbate that was about to part. Its distances from the slab were held too, as a first relaxation slid away from that point or was otherwise unsound.", "in_rev-vdW-DF2": {"apart": {"I*": "I to 3 Mo"}, "along_the_path": {"top": {"eV_against_the_top_on_the_structures_mesh": 0.0, "parting_Al1–I2_Å": 2.47, "bonded": "no bond to the slab"}, "after": {"eV_against_the_top_on_the_structures_mesh": -4.73, "parting_Al1–I2_Å": 3.55, "bonded": "Al to 4 Mo; I to 3 Mo (×2)"}}, "at_the_top": {"bonds_to_the_slab_Å": "none, and the nearest contact is 3.74 Å", "own_bonds_Å": {"Al1–I2": 2.47, "Al1–I3": 2.47, "Al1–I4": 2.47}, "bader_charge_e": -0.03, "bader_charges_e": {"Al1": 2.02, "I2": -0.68, "I3": -0.67, "I4": -0.7}, "work_function_eV": {"clean": 4.84, "with_it": 4.66}, "largest_move_of_a_slab_atom_Å": 0.01, "wavenumbers_cm-1": "16i 13i 5i 3 3 7 57 60 126 150 409 414", "structure_Å": "Al1 0.00 0.00 5.79; I2 2.45 -0.33 5.74; I3 -1.26 -0.22 7.90; I4 -1.21 0.56 3.72"}}, "notes": ["AlI3* has no energy, as it relaxed to AlI* + 2 I*.", "AlI2* has no energy, as it relaxed to Al* + 2 I*."], "doubts": ["Some of these results are doubtful; see the notes after them."], "notes_on_the_results": {"doubts": ["On PET-MAD the molecule broke as it landed in 107 of 112 tries, so it probably also has a faster way to split than this one."]}, "run_times": ["a search for a fragment's poses with the learned potential PET-MAD (68 atoms): 328 s on 16 vCPUs (AMD EPYC).", "a search for a step's saddles with the learned potential PET-MAD (68 atoms): 3,128 s on 16 vCPUs (Intel Xeon).", "rev-vdW-DF2 search for a saddle and its ends in our DFT code, with the learned potential PET-MAD choosing the steps (68 atoms): 3,299 s on 16 vCPUs (Intel Xeon).", "rev-vdW-DF2 relaxation of a slab in our DFT code (64 atoms): 29 s on 16 vCPUs (AMD EPYC).", "rev-vdW-DF2 single point on a slab in our DFT code, with a search for lower electronic states, 3 runs (64 to 68 atoms): 26 to 355 s each on 16 vCPUs (AMD EPYC).", "r²SCAN+rVV10 single point on a slab in our DFT code, with a search for lower electronic states, 2 runs (64 to 68 atoms): 130 to 210 s each on 16 vCPUs (AMD EPYC).", "optB88-vdW single point on a slab in our DFT code, with a search for lower electronic states, 2 runs (64 to 68 atoms): 59 to 62 s each on 16 vCPUs (AMD EPYC).", "RPBE single point on a slab in our DFT code, with a search for lower electronic states, 2 runs (64 to 68 atoms): 35 to 49 s each on 16 vCPUs (AMD EPYC).", "searches for saddles and their ends with a learned potential, and not DFT (68 atoms): 51 s on one shared H100.", "rev-vdW-DF2 relaxation of a held top in our DFT code, with the learned potential PET-MAD choosing the steps (68 atoms): 68 s on 16 vCPUs (AMD EPYC).", "rev-vdW-DF2 force constants of an adsorbate by finite differences in our DFT code (68 atoms): 796 s on 16 vCPUs (Intel Xeon)."]}